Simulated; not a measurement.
{"formula": "Sc3Rh2In", "space_group": "P4/mmm", "property": "electric field gradients and quadrupole couplings", "method": {"name": "r²SCAN", "program": "dft", "known_error": "In our tests on 74 crystals, 83 quadrupole couplings of various elements lay typically 10% from the measured ones, and within 25% four times in five, though small ones can be far off."}, "notes": ["The gradients are for atoms at rest. Vzz is the tensor's principal value of largest size. A coupling is the size of eQVzz/h, for the isotope's tabulated quadrupole moment Q (Stone, IAEA, INDC(NDS)-0833, 2021). A site's number counts its element's sites in the structure's order.", "Spin–orbit coupling is left out, which can move the gradients at and beside In. In our tests it moved some heavy elements' by next to nothing, and Bi's in Bi₂Se₃ by over half."], "caution": "Some of these results are doubtful; see the notes after them.", "structure": {"cell": {"a": 3.175, "c": 11.083}, "sites": [["Sc", "1a", 0, 0, 0], ["Sc", "2g", 0, 0, 0.2961], ["Rh", "2h", 0.5, 0.5, 0.151], ["In", "1d", 0.5, 0.5, 0.5]], "relaxed_in": "r²SCAN", "starting_structure": "a calculated one from the Alexandria database"}, "values": {"sites": {"Sc1": {"Vzz_1e21_V_per_m2": -1.77, "asymmetry": 0.0, "isotope": "45Sc", "quadrupole_coupling_size_MHz": 9.4, "highest_NQR_line_MHz": 2.01}, "Sc2": {"Vzz_1e21_V_per_m2": 0.02}, "Rh": {"Vzz_1e21_V_per_m2": 3.13, "asymmetry": 0.0}, "In": {"Vzz_1e21_V_per_m2": -8.41, "asymmetry": 0.0, "Vzz_axis": "along c", "isotope": "115In", "quadrupole_coupling_size_MHz": 157, "highest_NQR_line_MHz": 26.2}}}, "ground_state": {"method": "r²SCAN", "program": "dft", "energy_above_hull_meV_per_atom": 20, "magnetic_order": "none"}, "notes_on_the_results": {"notes": ["By Löwdin's projections, In's p orbital along the axis of Vzz holds 1.03 electrons, and the two across it 0.78 each on average. These counts move charge from anions to cations, so they compare only between sites with like neighbours, and to about 0.03 electron. In our tests such counts followed large changes of a gradient, but not always those of about 10%.", "At Sc1, Sc2 and Rh, a coarser mesh of k-points may change the gradient by up to a quarter, or by 0.04 × 10²¹ V/m² where it is small.", "At Sc2 the asymmetry comes out as 0.00, and 45Sc's coupling and highest NQR line as 0.113 and 0.024 MHz. Only Vzz is given as a value, and it shows only that the gradient is near zero, since in a metal so small a one may be mostly the k-mesh's noise."]}, "run_times": {"this_property": ["r²SCAN single point with electric field gradients (6 atoms, 3,380 k-points): 10 s on 16 vCPUs (AMD EPYC).", "r²SCAN single point with electric field gradients (6 atoms, 1,568 k-points): 11 s on 4 vCPUs (AMD EPYC).", "r²SCAN single point (6 atoms, 726 k-points): 15 s on 4 vCPUs (AMD EPYC).", "Together these used 4.4 vCPU-minutes."]}}